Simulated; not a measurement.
{"formula": "SeCl4", "space_group": "C2/c", "property": "relaxed structure and ground state", "method": {"name": "r²SCAN+D3", "program": "dft", "in_general": "The crystal is relaxed with density functional theory in a plane-wave PAW code, using r²SCAN+D3, with spin. That is r²SCAN, a meta-GGA functional, with the D3(BJ) correction for dispersion forces. DFT starts from a learned potential's guess (PET-MAD or PET-OMat) where that lies near the starting structure, and from the starting structure too where the guess goes far. A few collinear magnetic orders are tried wherever a moment survives, and the relaxation keeps the starting symmetry unless such an order lowers it. All this is at 0 K, for perfectly ordered crystals, without zero-point energy, spin–orbit coupling or a Hubbard U. D3 adds an attraction between pairs of atoms, whose strength goes by their elements and their numbers of neighbours. It is used with Becke–Johnson damping and without its three-body term. D4 has one, but its pair terms differ too, since they depend on charges and have other fitted numbers. In the binding between layers, chains or molecules, that difference outweighed the triples in about half of 38 crystals that we compared. For some elements the pairs' strength can change abruptly with the number of neighbours, which put steps of up to 75 meV per atom in the energies of their measured crystals as we scaled the cells. Such steps turned up with Cr, Mn, Fe, Co, Ni, Ge, Mo, Tc, Ru, Pd, In, Sn, W, Re, Tl and Pb, though seldom with some of them."}, "values": {"volume_Å3_per_atom": 26.82, "density_g_per_cm3": 2.73, "formation_energy_eV_per_atom": -0.503, "band_gap_eV": 3.11, "least_direct_gap_eV": 3.17, "magnetic_order": "none"}, "structure": {"cell": {"a": 16.358, "b": 9.985, "c": 14.713, "beta": 116.78}, "sites": [["Se", "8f", 0.0017, 0.2315, 0.3914], ["Se", "8f", 0.141, 0.4771, 0.8189], ["Cl", "8f", 0.0007, 0.4929, 0.8746], ["Cl", "8f", 0.0008, 0.0117, 0.3758], ["Cl", "8f", 0.1089, 0.2445, 0.0641], ["Cl", "8f", 0.1151, 0.2436, 0.5447], ["Cl", "8f", 0.1283, 0.2558, 0.8095], ["Cl", "8f", 0.1294, 0.2481, 0.3145], ["Cl", "8f", 0.2395, 0.4922, 0.7557], ["Cl", "8f", 0.2409, 0.4831, 0.9811]], "relaxed_in": "r²SCAN+D3", "starting_structure": "a measured one from the Crystallography Open Database", "before_relaxation": {"space_group": "C2/c", "cell": {"a": 16.548, "b": 9.81, "c": 15.029, "beta": 116.95}, "sites": [["Se", "8f", 0.0031, 0.2327, 0.3896], ["Se", "8f", 0.1404, 0.4714, 0.8175], ["Cl", "8f", 0.0012, 0.486, 0.8734], ["Cl", "8f", 0.0019, 0.0126, 0.3757], ["Cl", "8f", 0.1036, 0.2456, 0.0665], ["Cl", "8f", 0.114, 0.2448, 0.5376], ["Cl", "8f", 0.1299, 0.2492, 0.8092], ["Cl", "8f", 0.1309, 0.2475, 0.3143], ["Cl", "8f", 0.2363, 0.4841, 0.7573], ["Cl", "8f", 0.239, 0.4748, 0.9737]]}}, "measured": ["Measured at an unlisted temperature: a = 16.548 Å, b = 9.810 Å, c = 15.029 Å and β = 116.95° (Zeitschrift für Naturforschung B 36, 1516, 1981; COD 7221331). The relaxed volume is 1.4% smaller. In the measured cell, the relaxed fractional coordinates put every atom within 0.13 Å of its measured place."], "notes_on_the_results": {"notes": ["Relaxed SeCl₄: space group C2/c, 40 atoms in the primitive cell, 26.82 Å³ per atom, 2.73 g/cm³", "Neighbours: Se1 and Se2 have 6 Cl (3 at 2.19 to 2.22 and 3 at 2.75 to 2.82 Å) [SeCl₃ trigonal pyramid]. Cl1 has 3 Se (1 at 2.75, 1 at 2.76 and 1 at 2.77 Å). Cl2, Cl3, Cl4, Cl5, Cl7 and Cl8 have 1 Se at 2.19 to 2.22 Å. Cl6 has 3 Se (1 at 2.75, 1 at 2.79 and 1 at 2.82 Å).", "The strongest bonds, judged by their lengths, form separate Se₄Cl₁₆ groups, and the shortest contact between those is Cl–Cl at 3.55 Å.", "Formation energy: −0.503 eV per atom, from trigonal Se (space group P3_121) and Cl₂ molecules.", "Magnetism: no moments survive from a start with parallel spins.", "Band gap (r²SCAN+D3): 3.11 eV, indirect, from a point near k = (0.76, 0, −0.52) to the zone-boundary point k = (0.5, 0.5, 0). The least direct gap is 3.17 eV, at a point near k = (0, 0.51, 0). Here k is in the reciprocal axes of the conventional cell."]}, "run_times": {"this_calculation": ["The learned potential PET-MAD, first guess at the structure, which DFT may not use (40 atoms): 12 s on 4 vCPUs (AMD EPYC).", "r²SCAN+D3 single point (40 atoms, 15 k-points, spin-polarised): 23 s on 16 vCPUs (AMD EPYC).", "r²SCAN+D3 relaxation, 2 runs (40 atoms): 52 s (48 k-points, 2 steps) and 77 s (15 k-points, 10 steps) on 16 vCPUs (Intel Xeon).", "r²SCAN+D3 single point with band energies, 3 runs (40 atoms, 15 k-points): from 19 s (bands at 17 k-points) to 52 s (bands at 46 k-points) on 16 vCPUs, summing to 1.9 min.", "s-dftd3, D3 dispersion energies at several volumes (40 atoms): 1 s on 4 vCPUs (AMD EPYC).", "Together these used 72 vCPU-minutes."]}}